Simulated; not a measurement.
{"material": "amorphous Zn₄₀Al₃₁Ga₂₉ oxide", "nominal_atomic_percent": {"Al": 13.48, "Ga": 12.61, "O": 56.52, "Zn": 17.39}, "how_its_cells_were_made": "The learned potential PET-MAD-S 1.6 cooled 6 melts of about 100 atoms (starting temperature 3200 to 3500 K) at 69 to 76 K/ps, with its pressure corrected to DFT's, to 45% of their starting temperature, and then to 300 K in a few ps. VASP, in r²SCAN+rVV10 without spin, then relaxed each glass's atoms and volume at 0 K. Springs kept the hot anions from pairing. So fast a quench leaves more disorder than a real glass has, and the composition may really crystallise or unmix.", "cell": "Number 6 of 6. One cell's values scatter about the glass's.", "atoms_in_the_cell": {"Al": 14, "Ga": 12, "O": 56, "Zn": 17}, "structure": {"method": "A learned potential's quench, last relaxed in r²SCAN+rVV10 by our DFT code.", "cubic_cell_side_angstrom": 10.54, "positions_angstrom": {"Al": [[4.26, 1.99, 4.71], [2.56, 8.93, 2.06], [7.89, 0.82, 7.65], [9.18, 10.53, 3.59], [6.19, 5.88, 8.36], [9.63, 7.5, 4.42], [6.21, 10.16, 3.78], [6.57, 5.33, 0.39], [2.58, 8.77, 7.85], [3.47, 3.59, 2.24], [1.76, 6.65, 5.99], [4.45, 7.66, 0.01], [9.29, 4.61, 4.31], [3.17, 5.82, 8.53]], "Ga": [[10.02, 2.13, 9.38], [0.12, 10.12, 8.21], [4.56, 0.97, 7.83], [5.72, 9.04, 8.28], [6.86, 2.33, 10.32], [6.17, 5.15, 3.38], [8.92, 5.07, 7.81], [9.79, 2.48, 1.88], [1.59, 3.79, 4.14], [4.09, 3.17, 9.79], [6.98, 3.48, 5.95], [1.97, 1.46, 7.03]], "O": [[5.8, 3.81, 0.08], [5.18, 3.8, 2.66], [8.57, 8.55, 0.48], [8.27, 7.24, 5.45], [3.62, 7.67, 1.49], [4.59, 5.39, 7.62], [5.35, 6.25, 10.02], [4.01, 9.74, 8.12], [1.63, 10.14, 6.9], [10.16, 3.94, 8.7], [9.15, 8.78, 3.34], [7.69, 5.57, 9.58], [8.9, 9.89, 7.64], [2.79, 1.76, 8.72], [3.45, 2.47, 0.87], [8.04, 2.05, 6.4], [2.58, 9.26, 3.78], [0.22, 6.1, 0.26], [8.09, 2.96, 1.36], [7.6, 0.72, 3.78], [7.0, 6.01, 1.95], [5.04, 0.95, 3.5], [2.03, 4.65, 2.39], [6.24, 1.01, 0.93], [5.6, 8.91, 10.1], [10.3, 3.32, 3.56], [5.22, 3.27, 5.48], [5.32, 6.16, 4.61], [9.87, 6.04, 3.45], [9.69, 4.55, 6.03], [1.02, 8.6, 8.7], [3.04, 7.78, 6.42], [0.4, 2.73, 0.42], [7.57, 4.17, 4.26], [2.98, 2.64, 3.69], [0.97, 8.3, 1.57], [6.31, 0.11, 7.64], [0.16, 0.32, 9.96], [9.51, 6.76, 8.12], [1.71, 5.8, 7.55], [0.54, 7.72, 5.34], [3.69, 1.22, 6.18], [5.7, 9.23, 5.17], [10.24, 0.32, 4.91], [7.16, 4.77, 7.25], [9.86, 0.66, 2.12], [5.38, 2.23, 8.85], [6.37, 9.07, 2.44], [2.85, 10.36, 1.09], [0.07, 1.48, 7.7], [2.34, 5.26, 5.06], [1.31, 2.8, 5.86], [3.18, 7.46, 9.23], [6.47, 7.52, 7.6], [8.2, 1.69, 9.21], [2.86, 4.55, 9.69]], "Zn": [[1.95, 1.13, 10.54], [7.81, 7.79, 2.21], [9.94, 1.99, 5.81], [0.82, 6.2, 2.12], [1.36, 7.6, 10.28], [1.16, 9.65, 5.02], [0.82, 4.18, 7.11], [6.93, 9.73, 0.68], [6.76, 2.18, 2.63], [10.16, 9.66, 0.93], [0.97, 4.46, 10.22], [8.58, 8.07, 7.17], [9.1, 6.96, 10.01], [4.4, 0.78, 1.55], [4.23, 5.01, 5.73], [6.4, 7.45, 5.51], [3.91, 8.75, 4.98]]}}, "density": {"method": "The volume that VASP's r²SCAN+rVV10 gave after the learned potential's quench.", "known_error": "It was 4% from the measured density (root mean square) in 45 oxide glasses and dense films.", "g_per_cm3": 4.57}, "thermal_conductivity": {"method": "Calculated by the harmonic theory of Allen and Feldman, in r²SCAN+rVV10 without spin, by our plane-wave PAW DFT code. That relaxed the cell's atoms again at its volume, to 0.003 eV/Å, and found its force constants by perturbation theory, at 500 eV and Γ. They were interpolated to 4×4×4 wavevectors, with the long-ranged forces of the Born charges. A mode's diffusivity sums its couplings to the others by the heat flux, and we gave that sum's delta function a Gaussian's standard deviation of 1.2 meV, which is four spacings of the lower half of the modes. The modes have Bose–Einstein statistics, and the structure is frozen at every temperature. Anharmonicity, the long free paths of sound waves, any electrons' heat and a film's interfaces are left out.", "known_error": "It usually reads low, and it failed its check on films. For about 55 bulk oxide glasses at room temperature, it gave a median 0.8 of the measured value, and 0.65 to 1.1 for eight in ten. About a quarter of those were measured as diffusivities, which we multiplied by our own heat capacities. For 19 oxide and nitride films the median was 0.8 too, but that range was 0.5 to 1.6, and it predicted the changes between one laboratory's films no better than assuming none. In–Zn and In–Ga–Zn oxides read 0.45 to 0.75, and no oxide of Hf or Zr could be checked. Other temperatures are nearly unchecked, and the cold values can be much lower still, as Si₃N₄'s was at 100 K.", "at_300_k_w_per_m_k": 0.807, "along_x_y_and_z_at_300_k_w_per_m_k": [0.841, 0.825, 0.754], "by_temperature_w_per_m_k": {"100 K": 0.434, "150 K": 0.582, "200 K": 0.684, "250 K": 0.755, "300 K": 0.807, "400 K": 0.872, "500 K": 0.909, "600 K": 0.932}}, "dielectric_response": {"method": "Perturbation theory in r²SCAN+rVV10 by our DFT code, on a shifted 2×2×2 mesh, with the ions' part from the harmonic modes at Γ. One soft mode can dominate that part in a cell.", "known_error": "These weren't themselves checked against measurements. In 356 oxide cells both constants were a median 2% above those of a method in VASP, whose static constant erred by about 25% against measured oxides. That one was 1.6 to 1.8 times too high for five of nine films with much La or Zr, and only 0.4 to 0.6 of the four highest measured constants, those of Nb₂O₅, SrTa₂O₆, LaLuO₃ and a bismuth borate.", "electronic_dielectric_constant": 3.35, "static_dielectric_constant": 10.1, "mean_born_charges_e": {"Al": 2.7, "Ga": 2.88, "O": -1.92, "Zn": 2.07}}, "run_times": ["r²SCAN+rVV10 relaxation, perturbation theory with a field and Allen–Feldman sums in our DFT code (99 atoms): 479 s on 16 vCPUs (AMD EPYC)."]}